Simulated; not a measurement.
{"formula": "Ba5Ge2Te2", "space_group": "Cmce", "property": "electric field gradients and quadrupole couplings", "method": {"name": "r²SCAN+rVV10", "program": "dft", "known_error": "In our tests on 74 crystals, 83 quadrupole couplings of various elements lay typically 10% from the measured ones, and within 25% four times in five, though small ones can be far off."}, "notes": ["The gradients are for atoms at rest. Vzz is the tensor's principal value of largest size. A coupling is the size of eQVzz/h, for the isotope's tabulated quadrupole moment Q (Stone, IAEA, INDC(NDS)-0833, 2021). A site's number counts its element's sites in the structure's order.", "Spin–orbit coupling is left out, which can move the gradients at and beside Te. In our tests it moved some heavy elements' by next to nothing, and Bi's in Bi₂Se₃ by over half.", "The remaining notes are on the crystal's structure and ground state.", "Without spin–orbit coupling, a narrow gap in r²SCAN+rVV10 of a compound of Sb, Te, Hg or Tl can be too wide as well as too narrow."], "values": {"sites": {"Ba1": {"Vzz_1e21_V_per_m2": 4.48, "asymmetry": 0.12, "Vzz_axis": "along a (towards a neighbouring Te)", "isotope": "137Ba", "quadrupole_coupling_size_MHz": 25.6, "highest_NQR_line_MHz": 12.8}, "Ba2": {"Vzz_1e21_V_per_m2": 3.07, "asymmetry": 0.57, "Vzz_axis": "at 64° to its shortest bond (to Ge)", "isotope": "137Ba", "quadrupole_coupling_size_MHz": 17.5, "highest_NQR_line_MHz": 9.22}, "Ge": {"Vzz_1e21_V_per_m2": 13.3, "asymmetry": 0.07, "isotope": "73Ge", "quadrupole_coupling_size_MHz": 62.9, "highest_NQR_line_MHz": 10.5}, "Te": {"Vzz_1e21_V_per_m2": 1.97, "asymmetry": 0.34}}}, "structure": {"cell": {"a": 17.398, "b": 8.875, "c": 8.884}, "sites": [["Ba", "4a", 0, 0, 0], ["Ba", "16g", 0.1322, 0.1714, 0.3307], ["Ge", "8f", 0, 0.1088, 0.6081], ["Te", "8d", 0.2042, 0, 0]], "relaxed_in": "r²SCAN+rVV10", "starting_structure": "a guess, made by putting other elements into another crystal's structure, and relaxing or resizing it with learned potentials"}, "ground_state": {"method": "r²SCAN+rVV10", "program": "dft", "energy_above_hull_meV_per_atom": 0, "magnetic_order": "none"}, "run_times": {"this_property": ["r²SCAN+rVV10 single point with electric field gradients (18 atoms, 72 k-points): 10 s on 16 vCPUs (AMD EPYC)."]}}